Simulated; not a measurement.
{"formula": "Sc6NbAl3", "space_group": "P2_1/m", "property": "Bader charges", "method": {"name": "r²SCAN, with Bader's analysis of the density", "program": "our DFT code", "known_error": "In our tests on over 100 crystals, our DFT code's and VASP's mean charges of an element differed by 0.01 e in the median, and by about 0.3 e at most, in perchlorates, where our DFT code's match a calculation with all the electrons."}, "notes": ["Sites are numbered by element in the order of the structure's list, and are given only where an element's atoms differ by 0.05 e or more.", "A Bader charge is not an oxidation state: in a salt it's usually smaller, and in an alloy it also counts how the atoms share the space.", "Our own script averages the atoms' charges, and gives any maximum of the density on a bond between two like atoms of a non-metal or metalloid to those atoms.", "Electrons between the atoms, as in an electride, count as an atom's unless the density has a maximum there."], "caution": "The crystal's structure or ground state is in some doubt; see the notes after the results.", "values": {"mean_charges_e": {"Sc": 1.17, "Nb": -1.82, "Al": -1.74}, "charges_of_unlike_sites_e": {"Sc1": 1.25, "Sc2": 1.24, "Sc3": 1.07, "Sc4": 1.07, "Sc5": 1.22, "Sc6": 1.18, "Al1": -1.42, "Al2": -2.27, "Al3": -1.54}, "mean_basin_volumes_Å3": {"Sc": 13.9, "Nb": 33.0, "Al": 30.2}}, "structure": {"cell": {"a": 8.449, "b": 4.847, "c": 10.817, "beta": 110.9}, "sites": [["Sc", "2e", 0.0391, 0.25, 0.4199], ["Sc", "2e", 0.2447, 0.25, 0.0178], ["Sc", "2e", 0.3593, 0.25, 0.3404], ["Sc", "2e", 0.4043, 0.25, 0.63], ["Sc", "2e", 0.6563, 0.25, 0.2121], ["Sc", "2e", 0.8402, 0.25, 0.8293], ["Nb", "2e", 0.5309, 0.25, 0.9294], ["Al", "2e", 0.1264, 0.25, 0.7274], ["Al", "2e", 0.7305, 0.25, 0.5287], ["Al", "2e", 0.9508, 0.25, 0.1235]], "relaxed_in": "r²SCAN", "starting_structure": "a calculated one from the Alexandria database"}, "ground_state": {"method": "r²SCAN", "program": "our DFT code", "energy_above_hull_meV_per_atom": 87, "magnetic_order": "ferrimagnetic", "kind_of_order_is_decided_in_this_method": false}, "notes_on_the_results": {"notes": ["The remaining notes are on the crystal's structure and ground state.", "The magnetic order is undecided, since the lowest states are too close to rank with confidence. DFT often gives a metal weak moments that the real one lacks, so this one's may not be real."]}, "run_times": {"this_property": ["Our DFT code, r²SCAN single point with Bader charges (20 atoms, 240 k-points, spin-polarised): 2.3 min on 16 vCPUs (AMD EPYC)."]}}